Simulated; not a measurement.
{"formula": "Pd2RhSi", "space_group": "Fmmm", "property": "relaxed structure and formation energy", "method": {"name": "r²SCAN", "program": "dft", "known_error": "On alloys and other crystals with few anions or none in our tests, it missed measured formation enthalpies by 0.05 eV per atom and volumes by 1.5% on average. Its competing phases and elements may have used any of our builds. Put on one zero, their energies agreed within 0.13 meV per atom in nine of ten, but about one magnetic run in fifty ended in another state."}, "notes": ["A learned potential took the relaxation's first steps, and DFT finished it. No distortion of lower symmetry was looked for, except any that an order of spins or orbitals brings, so the crystal may be unstable against one.", "The hull is built from a list of measured and predicted phases of these elements, in the same method. Most of those were relaxed by a learned potential and then loosely by DFT, which in a few left the potential's cell as it was.", "In our tests the cohesive energies of 22 transition metals missed by 0.4 eV per atom on average, and a compound carries its elements' errors in proportion.", "The states at the Fermi level are averaged over about 0.1 eV.", "A label such as Pd1 counts that element's sites, in the structure's order.", "The formation energy is relative to fcc Pd (ferromagnetic in r²SCAN, unlike the real metal; the moments lower that metal by about 10 meV per Pd atom), fcc Rh and diamond Si.", "Our list of phases has no other structure of this formula, so none was compared."], "structure": {"cell": {"a": 7.486, "b": 7.682, "c": 7.789}, "sites": [["Pd", "8f", 0.25, 0.25, 0.25], ["Pd", "8h", 0, 0.1818, 0], ["Rh", "8g", 0.3178, 0, 0], ["Si", "8i", 0, 0, 0.2543]], "relaxed_in": "r²SCAN", "before_relaxation": {"source": "a calculated one from the Alexandria database", "space_group": "Fmmm", "cell": {"a": 7.534, "b": 7.727, "c": 7.885}, "sites": [["Pd", "8f", 0.25, 0.25, 0.25], ["Pd", "8h", 0, 0.1826, 0], ["Rh", "8g", 0.3179, 0, 0], ["Si", "8i", 0, 0, 0.2536]]}}, "values": {"formation_energy_eV_per_atom": -0.49, "energy_above_hull_meV_per_atom": 102, "cohesive_energy_eV_per_atom": 5.07, "band_gap_eV": 0.0, "states_at_fermi_level_per_eV_per_atom": 0.59, "unenhanced_sommerfeld_coefficient_mJ_per_K2_per_mol_of_atoms": 1.38, "density_g_per_cm3": 10.2, "volume_Å3_per_atom": 14.0, "magnetic_order": "none", "dimensions_of_bonding": 3, "is_polar": false, "nearest_neighbours_Å": {"Rh–Si": 2.35, "Pd–Si": 2.42}, "neighbours": {"Pd1": "4 Si at 2.68 Å, 4 Pd at 2.75 Å and 4 Rh at 2.78 Å [distorted cuboctahedron]", "Pd2": "2 Si at 2.42 Å (110° apart), 5 Pd (4 at 2.75 and 1 at 2.79 Å) and 4 Rh (2 at 2.76 and 2 at 2.80 Å)", "Rh": "2 Si at 2.35 Å (109° apart), 1 Rh at 2.73 Å and 8 Pd (2 at 2.76, 4 at 2.78 and 2 at 2.80 Å)", "Si": "2 Rh at 2.35 Å and 6 Pd (2 at 2.42 and 4 at 2.68 Å)"}, "shortest_distances_of_other_pairs_Å": {"Si–Si": 3.74}, "lowest_mixture_of_other_formulas": [{"formula": "Pd3Si", "space_group": "Pnma", "share_of_atoms": 0.667, "formation_energy_eV_per_atom": -0.608, "structure_is_from": "the Materials Project"}, {"formula": "Rh2Si", "space_group": "Pnma", "share_of_atoms": 0.25, "formation_energy_eV_per_atom": -0.748, "structure_is_from": "the Materials Project"}, {"formula": "Rh", "share_of_atoms": 0.083}], "energy_above_that_mixture_meV_per_atom": 102}, "notes_on_the_results": {"notes": ["No lower state came from starting with parallel or opposed spins."]}, "run_times": {"relaxation_and_ground_state": ["The learned potential PET-MAD, first guess at the structure, which DFT may not use (8 atoms): 12 s on 4 vCPUs (AMD EPYC).", "r²SCAN single point, 10 runs (8 atoms): from 11 s (7×7×7 k-mesh, light settings) to 31 s (7×7×7 k-mesh, spin-polarised, light settings) on 4 vCPUs (Intel Xeon), summing to 3.1 min.", "r²SCAN single point, 4 runs (16 atoms, 150 k-points, spin-polarised, light settings): 8 to 19 s each on 16 vCPUs, summing to 51 s.", "r²SCAN relaxation, 2 runs (8 atoms): 10 s (9×9×9 k-mesh, 4 steps) and 12 s (7×7×7 k-mesh, 6 steps) on 16 vCPUs (Intel Xeon).", "r²SCAN single point with band energies (8 atoms, 384 k-points, bands at 280 k-points): 21 s on 16 vCPUs (Intel Xeon).", "Together these used 38 vCPU-minutes."]}}